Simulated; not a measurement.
{"formula": "CdInSbTe", "space_group": "R3m", "property": "point defect", "of": {"defect": "Te vacancy"}, "method": {"name": "r²SCAN+rVV10 supercell at one k-point, searched from several starting structures in PBEsol, corrected for its size, and set against HSE06's band edges", "program": "VASP 6.6.1, with our DFT code for the band edges and the permittivity, and pydefect 0.10.1 for the correction", "known_error": "Seven anion vacancies' levels were 0.6 eV from measured ones on average; formation energies were 0.5 eV off for Schottky and Frenkel pairs, nearly all in halides, and a like calculation of neutral oxygen vacancies was 0.8 eV off."}, "notes": ["Only the nearest neighbours are listed, so longer bonds may be left out.", "The remaining notes are on the crystal's structure and ground state.", "The ground state's two gaps alone don't show whether spin–orbit coupling has inverted the bands.", "Without spin–orbit coupling, a narrow gap in r²SCAN+rVV10 of a compound of Sb, Te, Hg or Tl can be too wide as well as too narrow.", "With spin–orbit coupling a gap in r²SCAN+rVV10 is usually too narrow, unless the bands are inverted, so it needn't be nearer the real one than the gap without."], "caution": "Some of these results are doubtful; see the notes after them.", "values": {"host_band_gap_eV": 0.81, "stable_charges": [2, 0], "further_charges_may_be_stable": true, "transition_levels": [{"charges": "+2/0", "above_valence_band_eV": 0.24, "below_conduction_band_eV": 0.57}], "formation_energy_with_fermi_level_at_valence_band_top_eV": {"+2": 1.05, "+1": 1.58, "0": 1.53}, "formation_energy_with_fermi_level_in_mid_gap_eV": 1.53, "growth_for_these_energies": {"favours_the_defect": "most", "chemical_potentials_from_elements_at_0_K_eV": {"Te": -1.03}, "in_equilibrium_with": ["the phases into which the crystal would decompose, in its place", "elemental Cd", "solid CdTe from the Materials Project"]}, "opposite_growth": {"chemical_potentials_from_elements_at_0_K_eV": {"Te": -0.49}, "in_equilibrium_with": ["the phases into which the crystal would decompose, in its place", "elemental Sb", "solid CdTe from the Materials Project", "solid InSb from the Materials Project", "solid CdIn₂Te₄ from the Materials Project"], "adds_to_formation_energy_eV": 0.54}, "capture_of_a_carrier": {"charge_before": 1, "captures": "hole", "zero_phonon_line_eV": 0.53, "relaxation_energy_eV": 0.62, "mean_phonon_energy_meV": 8, "huang_rhys_factor": 82.4, "classical_barrier_to_nonradiative_capture_eV": 0.0, "emission_peak_if_radiative_eV": null, "emission_width_at_300_K_eV": null}}, "structure": {"cell": {"a": 4.605, "c": 22.666}, "sites": [["Cd", "3a", 0, 0, 0], ["In", "3a", 0, 0, 0.4961], ["Sb", "3a", 0, 0, 0.123], ["Te", "3a", 0, 0, 0.6217]], "relaxed_in": "r²SCAN+rVV10", "starting_structure": "a calculated one, made by putting other elements into a structure from the Materials Project or the Crystallography Open Database and relaxing it with the learned potential PET-OMat"}, "ground_state": {"method": "r²SCAN+rVV10", "program": "our DFT code", "energy_above_hull_meV_per_atom": 17, "magnetic_order": "none"}, "notes_on_the_results": {"notes": ["Charges from +2 to 0 were calculated, in a supercell of 48 atoms whose images lie 12.2 Å apart. There, at one mean-value k-point, away from Γ, VASP relaxed seven defect structures with PBEsol, and then, with r²SCAN+rVV10, the best at each charge that the defect held. A relaxation stops, often at its first step in the second functional, once it is predicted to gain under 4 meV more in the first or 8 meV in the second, and that gain is counted. One that runs out of steps may have up to 50 meV left. The size correction (after Kumagai and Oba) uses a static permittivity of 13.3 to 13.8 by axis. Across a direct gap of only 0.54 eV that permittivity may be too large, and so the correction too small.", "Aligned by the mean electrostatic potential, HSE06's valence-band top lies 0.15 eV below r²SCAN+rVV10's, and its conduction-band bottom 0.15 eV above r²SCAN+rVV10's, whose gap is 0.51 eV with the supercell's settings. These values leave out spin–orbit coupling, which narrows the ground state's gap by 0.23 eV. Unless it is said below, a deep level stays put while those edges move, so its depth changes by that edge's shift.", "The level (+2/0) takes more than one electron at once (negative U), and there the charge +1 lies 0.29 eV higher.", "At a charge of +2, its 3 nearest Cd (at first 2.85 Å away) move about 0.65 Å outwards, and its nearest In (at first 2.85 Å away) moves about 0.55 Å outwards. At a charge of 0, one In atom nearby moves 1.0 Å towards the site, and then has 3 Sb at 2.92 to 3.00 Å and 1 Cd at 2.98 Å.", "These energies put the crystal 17 meV per atom above its competing phases of other formulas, which is within the functional's error, so it is taken as level with them, which narrows the chemical potentials' range or fixes them.", "At a charge of +1 the defect can capture a hole from the valence-band top, which frees 0.53 eV. The atoms then move, by 11.9 amu^½ Å in mass-weighted distance, and give 0.62 eV to phonons, which is more than that, so it gives off no light. Of that relaxation, 0.02 eV is the correction for the cell's size, mostly for the ions' polarisation beyond it. The motion and its forces are only those within the cell. By the forces that set off that motion, the phonons' mean energy is 8 meV, and so the Huang–Rhys factor is 82. The two states' parabolas cross 0.00 eV up, which is the classical barrier to capture without light. Any error in HSE06's gap passes into these energies. This capture is at the level (+2/+1), 0.53 eV above the valence-band top and 0.28 eV below the conduction-band bottom. That isn't among the levels above, since the state at a charge of +1 misses being stable by 0.29 eV where it comes nearest. In that state, with one unpaired electron and 43% of the atoms' spin on one In, its 3 nearest Cd (at first 2.85 Å away) move about 0.5 Å outwards, and its nearest In (at first 2.85 Å away) moves about 0.45 Å inwards. Stiff modes rule the phonons' mean energy, so the Huang–Rhys factor is a lower bound. In our tests in GaN, this method's emission peaks were 0.15 to 0.9 eV too low.", "No run was made at a negative charge, since the search stops where PBEsol shows no level of the defect's own for more electrons, so such a state isn't ruled out. That near the valence-band top, and at so high a charge, (+2/0) may not lie in the gap at all, given the error of the correction for the cell's size."]}, "run_times": {"this_property": ["Our DFT code, r²SCAN single point, 2 runs (4 atoms): 4 s (64 k-points) and 8 s (256 k-points) on 4 vCPUs (Intel Xeon 6975P-C).", "Our DFT code, r²SCAN single point with band energies, 3 runs (4 atoms, 196 k-points): from 5 s (bands at 3 k-points) to 24 s (bands at 98 k-points) on 4 vCPUs, summing to 34 s.", "Our DFT code, HSE06 single point (4 atoms, 108 k-points): 27 s on 16 vCPUs (AMD EPYC).", "Our DFT code, r²SCAN DFPT Γ-point phonons, permittivity and Born charges with their ground state (4 atoms, 256 k-points, further k-points of its own for the field's response): 2.1 min on 4 vCPUs (Intel Xeon 6975P-C).", "pydefect, finite-size charge corrections, 9 runs: 2 to 3 s each on 4 vCPUs, summing to 20 s.", "Its runs, timed or not, include those on the perfect crystal, and any on an element, but not those behind its hull of competing phases."]}}